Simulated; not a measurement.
{"formula": "FeSn2F6", "space_group": "P-1", "property": "orbital make-up of the electronic states", "method": {"name": "r²SCAN+U+rVV10 (U = 2.5 eV on Fe), with Löwdin's projections of the states", "program": "our DFT code", "known_error": "In our tests on eleven compounds of Cr to Ni, VASP's U, which acts on other orbitals than our DFT code's, gave the d states 1 to 9 points more of the valence edge, in one made the lowest empty state another band's, and moved the d states' centre up by up to 0.4 eV and the anion's p down by up to 0.6 in the five where those were compared, while another choice of orbitals often changes a share by 10 to 60% of itself."}, "notes": ["Our DFT code projects the states on free atoms' orbitals, made orthogonal by Löwdin's method, and our own script averages over energy, so counts and shares are approximate.", "A shell's centre is the mean energy of the middle 80% of its filled states, over all its element's atoms, and its marks are the means around their 10% and 90% points. Its count includes its share of the bonds, so a formally empty shell has one too.", "What a shell has below the lowest energy that is counted, as in the 2s bands of N, O and F, is left out, so its count can be short.", "Energies are from the valence-band top, and states are counted down to −12 eV, or −17 for Sn 5s. A shell may have gaps between its marks, so its centre is a mean and needn't be a level. Weight in a distant band can pull a mark far out, and the centre too.", "The U lowers the filled states of the shell that it acts on and raises the empty ones, so these figures depend on its size.", "The shares of the highest filled and the lowest empty state are means over any states that are degenerate with them. Those within 0.3 eV can differ, since a flatter band nearby can outweigh that state.", "The rest of the states lies in shells that aren't named, such as most elements' outer s, or in no orbital, as between the atoms. Most metals' empty p shells aren't projected on, so their neighbours' counts and shares take in part of that weight.", "These states are calculated without spin–orbit coupling, which would split Sn 5p.", "The remaining notes are on the crystal's structure and ground state.", "In our tests on five chlorides and bromides, the gap in r²SCAN with a U was up to 1.5 eV too narrow. We have tested no fluoride, whose gap may be several eV too narrow.", "r²SCAN+U+rVV10 can choose the wrong magnetic order, or give one to a crystal that really has none."], "caution": "The crystal's structure or ground state is in some doubt; see the notes after the results.", "structure": {"cell": {"a": 4.205, "b": 5.938, "c": 5.981, "alpha": 61.4, "beta": 90.04, "gamma": 89.73}, "sites": [["Fe", "1a", 0, 0, 0], ["Sn", "2i", 0.1612, 0.3372, 0.3306], ["F", "2i", 0.2021, 0.3699, 0.8879], ["F", "2i", 0.2054, 0.8896, 0.7634], ["F", "2i", 0.2007, 0.7378, 0.3666]], "relaxed_in": "r²SCAN+U+rVV10 (U = 2.5 eV on Fe)", "starting_structure": "a calculated one from the Alexandria database"}, "values": {"filled_shells": {"Fe 3d": {"electrons_per_atom": 6.1, "centre_eV": -3.28, "lower_mark_eV": -6.3, "upper_mark_eV": -0.3}, "Sn 5s": {"electrons_per_atom": 1.8, "centre_eV": -3.71, "lower_mark_eV": -7.6, "upper_mark_eV": -0.8}, "Sn 5p": {"electrons_per_atom": 0.8, "centre_eV": -4.57, "lower_mark_eV": -6.3, "upper_mark_eV": -1.0}, "F 2p": {"electrons_per_atom": 5.6, "centre_eV": -4.7, "lower_mark_eV": -6.5, "upper_mark_eV": -2.9}}, "shares_within_0.3_eV_of_the_valence_band_top_percent": {"Fe 3d": 89, "F 2p": 6, "Sn 5s": 2, "Sn 5p": 1, "the rest": 2}, "shares_within_0.3_eV_of_the_conduction_band_bottom_percent": {"Sn 5p": 41, "Fe 3d": 40, "F 2p": 6, "Sn 5s": 1, "the rest": 12}, "shares_of_the_highest_filled_state_percent": {"Fe 3d": 86, "F 2p": 8, "Sn 5s": 4, "Sn 5p": 1, "the rest": 2}, "shares_of_the_lowest_empty_state_percent": {"Sn 5p": 64, "F 2p": 10, "Fe 3d": 7, "the rest": 20}}, "ground_state": {"method": "r²SCAN+U+rVV10", "program": "our DFT code", "energy_above_hull_meV_per_atom": 81, "magnetic_order": "antiferromagnetic"}, "notes_on_the_results": {"notes": ["The remaining notes are on the crystal's structure and ground state.", "Another structure of this formula, one from Alexandria in space group P2_1/c, lies 34 meV per atom below the crystal.", "The electrons with a U may settle in several states, and this is the lowest that a search found in this cell."]}, "run_times": {"this_property": ["Our DFT code, r²SCAN+U+rVV10 single point with density of states (18 atoms, 80 k-points, 891-point k-mesh for the density of states, spin-polarised): 3.6 min on 16 vCPUs (AMD EPYC)."]}}